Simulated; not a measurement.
{"formula": "ScHf4Fe5", "space_group": "P4/mmm", "property": "relaxed structure and formation energy", "method": {"name": "r²SCAN", "program": "our DFT code", "known_error": "On alloys and other crystals with few anions or none in our tests, it missed measured formation enthalpies by 0.05 eV per atom and volumes by 1.5% on average. Its competing phases and elements may have used any of our builds. Put on one zero, their energies agreed within 0.13 meV per atom in nine of ten, but about one magnetic run in fifty ended in another state."}, "notes": ["A learned potential took the relaxation's first steps, and DFT finished it. No distortion of lower symmetry was looked for, except any that an order of spins or orbitals brings, so the crystal may be unstable against one.", "The values with spin–orbit coupling rest on a further run, with no atom moved. All the others leave it out. In our tests on six compounds, our DFT code and VASP differed by 0.01 eV per atom on average in the coupling's effect on the formation energy.", "The hull is built from a list of measured and predicted phases of these elements, in the same method. Most of those were relaxed by a learned potential and then loosely by DFT, which in a few left the potential's cell as it was.", "In our tests the cohesive energies of 22 transition metals missed by 0.4 eV per atom on average, and a compound carries its elements' errors in proportion.", "The states at the Fermi level are averaged over about 0.1 eV.", "A label such as Hf1 counts that element's sites, in the structure's order.", "The formation energy is relative to hcp Sc (ferromagnetic in r²SCAN, unlike the real metal; the moments lower that metal by about 40 meV per Sc atom), hcp Hf and ferromagnetic bcc Fe.", "Our list of phases has no other structure of this formula, so none was compared.", "r²SCAN puts the magnetic metals Cr, Fe and Co too low in energy beside many of their compounds, so one that has been made can seem unstable, most of all where that element is among its competing phases. In our tests, the formation energies of CoSb, Co₂P, Zr₂Co, HfCo₂, FeGe, FeSi and Cr₃Si lay about 0.1 to 0.2 eV per atom above measured ones, but those of Pt's alloys with Cr or Fe (CrPt₃, FePt, FePt₃ and Fe₃Pt) lay about as far below."], "values": {"formation_energy_eV_per_atom": -0.081, "energy_above_hull_meV_per_atom": 112, "cohesive_energy_eV_per_atom": 5.36, "band_gap_eV": 0.0, "states_at_fermi_level_per_eV_per_atom": 0.22, "unenhanced_sommerfeld_coefficient_mJ_per_K2_per_mol_of_atoms": 0.53, "density_g_per_cm3": 11.37, "volume_Å3_per_atom": 15.16, "magnetic_order": "none", "formation_energy_with_spin_orbit_eV_per_atom": -0.092, "band_gap_with_spin_orbit_eV": 0.0, "states_at_fermi_level_with_spin_orbit_per_eV_per_atom": 0.23, "dimensions_of_bonding": 3, "is_polar": false, "nearest_neighbours_Å": {"Hf–Fe": 2.64, "Sc–Fe": 2.74}, "neighbours": {"Sc": "8 Fe at 2.74 Å, 2 Hf at 3.08 Å and 4 Sc at 3.12 Å", "Hf1": "8 Fe (4 at 2.64 and 4 at 2.74 Å), 1 Sc at 3.08 Å and 5 Hf (4 at 3.12 and 1 at 3.14 Å)", "Hf2": "8 Fe (4 at 2.68 and 4 at 2.71 Å) and 6 Hf (4 at 3.12 and 2 at 3.14 Å)", "Fe1": "8 Hf at 2.71 Å and 6 Fe (2 at 3.09 and 4 at 3.12 Å)", "Fe2": "4 Hf at 2.64 Å, 4 Sc at 2.74 Å and 5 Fe (1 at 3.08 and 4 at 3.12 Å)", "Fe3": "8 Hf (4 at 2.68 and 4 at 2.74 Å) and 6 Fe (1 at 3.08, 1 at 3.09 and 4 at 3.12 Å)"}, "lowest_mixture_of_other_formulas": [{"formula": "HfFe2", "space_group": "Fd-3m", "share_of_atoms": 0.75, "formation_energy_eV_per_atom": -0.256, "structure_is_from": "the Materials Project"}, {"formula": "ScHf5", "space_group": "P-62m", "share_of_atoms": 0.18, "formation_energy_eV_per_atom": -0.006, "structure_is_from": "the Materials Project"}, {"formula": "Sc", "share_of_atoms": 0.07}], "energy_above_that_mixture_meV_per_atom": 112}, "structure": {"cell": {"a": 3.118, "c": 15.596}, "sites": [["Sc", "1a", 0, 0, 0], ["Hf", "2g", 0, 0, 0.1977], ["Hf", "2g", 0, 0, 0.3994], ["Fe", "1d", 0.5, 0.5, 0.5], ["Fe", "2h", 0.5, 0.5, 0.1046], ["Fe", "2h", 0.5, 0.5, 0.3018]], "relaxed_in": "r²SCAN", "before_relaxation": {"source": "a calculated one from the Alexandria database", "space_group": "P4/mmm", "cell": {"a": 3.129, "c": 15.669}, "sites": [["Sc", "1a", 0, 0, 0], ["Hf", "2g", 0, 0, 0.1978], ["Hf", "2g", 0, 0, 0.3994], ["Fe", "1d", 0.5, 0.5, 0.5], ["Fe", "2h", 0.5, 0.5, 0.1047], ["Fe", "2h", 0.5, 0.5, 0.3019]]}}, "notes_on_the_results": {"notes": ["The relaxed crystal is itself among the listed phases, one from Alexandria.", "This is the lowest state found from 16 collinear starts. With the two compared states relaxed and with the full k-points, this state lies 43 meV per Fe below parallel spins. Of the final runs with clear moments, the lowest is ferrimagnetic, with moments of up to 1.8 μB, and lies 33 meV per Fe above the ground state."]}, "run_times": {"relaxation_and_ground_state": ["The learned potential PET-OMat, first guess at the structure, which DFT may not use (10 atoms): 10 s on 4 vCPUs (Intel Xeon).", "Our DFT code, r²SCAN single point, 14 runs (10 atoms): from 13 s (256 k-points, light settings) to 1.7 min (512 k-points, spin-polarised) on 4 vCPUs (AMD EPYC), summing to 8.9 min.", "Our DFT code, r²SCAN single point, 12 runs (spin-polarised): from 17 s (20 atoms, 128 k-points, light settings) to 1.8 min (40 atoms, 64 k-points, light settings) on 16 vCPUs (AMD EPYC), summing to 6.0 min.", "Our DFT code, r²SCAN relaxation, 6 runs (10 atoms): from 11 s (288 k-points, 4 steps) to 47 s (512 k-points, spin-polarised, 4 steps) on 16 vCPUs (AMD EPYC), summing to 2.8 min.", "Our DFT code, r²SCAN single point (10 atoms, 256 k-points, spin-polarised, light settings): 65 s on 4 vCPUs (AMD EPYC).", "Our DFT code, r²SCAN single point with band energies (10 atoms, 324 k-points, bands at 162 k-points): 9 s on 16 vCPUs (AMD EPYC).", "Our DFT code, r²SCAN single point with density of states (10 atoms, 162 k-points, 1,296-point k-mesh for the density of states): 25 s on 4 vCPUs (AMD EPYC).", "Our DFT code, r²SCAN+SOC single point with density of states (10 atoms, 162 k-points, 1,296-point k-mesh for the density of states): 35 s on 16 vCPUs (AMD EPYC).", "Together these used 3.2 vCPU-hours."]}}